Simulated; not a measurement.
{"formula": "CuPd2Te4", "space_group": "C2/m", "property": "relaxed structure and formation energy", "method": {"name": "r²SCAN", "program": "dft", "known_error": "On compounds other than oxides and halides in our tests, it missed measured formation enthalpies by 0.06 eV per atom and volumes by 1.6% on average. Its competing phases and elements may have used any of our builds. Put on one zero, their energies agreed within 0.13 meV per atom in nine of ten, but about one magnetic run in fifty ended in another state."}, "notes": ["A learned potential took the relaxation's first steps, and DFT finished it. No distortion of lower symmetry was looked for, except any that an order of spins or orbitals brings, so the crystal may be unstable against one.", "The values with spin–orbit coupling rest on a further run, with no atom moved. All the others leave it out.", "The hull is built from a list of measured and predicted phases of these elements, in the same method. Most of those were relaxed by a learned potential and then loosely by DFT, which in a few left the potential's cell as it was.", "In our tests the cohesive energies of 22 transition metals missed by 0.4 eV per atom on average, and a compound carries its elements' errors in proportion.", "The states at the Fermi level are averaged over about 0.1 eV.", "A label such as Te1 counts that element's sites, in the structure's order.", "The formation energy is relative to fcc Cu, fcc Pd (ferromagnetic in r²SCAN, unlike the real metal; the moments lower that metal by about 10 meV per Pd atom) and trigonal Te.", "Our list of phases has no other structure of this formula, so none was compared."], "structure": {"cell": {"a": 13.003, "b": 4.154, "c": 7.16, "beta": 123.28}, "sites": [["Cu", "2a", 0, 0, 0], ["Pd", "4i", 0.2494, 0, 0.2417], ["Te", "4i", 0.1218, 0, 0.779], ["Te", "4i", 0.3759, 0, 0.7046]], "relaxed_in": "r²SCAN", "before_relaxation": {"source": "a calculated one from the Alexandria database", "space_group": "C2/m", "cell": {"a": 12.977, "b": 4.199, "c": 7.226, "beta": 123.78}, "sites": [["Cu", "2a", 0, 0, 0], ["Pd", "4i", 0.2514, 0, 0.2432], ["Te", "4i", 0.1195, 0, 0.7756], ["Te", "4i", 0.3745, 0, 0.7053]]}}, "values": {"formation_energy_eV_per_atom": -0.237, "energy_above_hull_meV_per_atom": 49, "cohesive_energy_eV_per_atom": 3.26, "band_gap_eV": 0.0, "states_at_fermi_level_per_eV_per_atom": 0.57, "unenhanced_sommerfeld_coefficient_mJ_per_K2_per_mol_of_atoms": 1.34, "density_g_per_cm3": 8.08, "volume_Å3_per_atom": 23.09, "magnetic_order": "none", "formation_energy_with_spin_orbit_eV_per_atom": -0.23, "band_gap_with_spin_orbit_eV": 0.0, "states_at_fermi_level_with_spin_orbit_per_eV_per_atom": 0.6, "dimensions_of_bonding": 3, "is_polar": false, "nearest_neighbours_Å": {"Cu–Pd": 2.71, "Pd–Te": 2.72, "Cu–Te": 2.77}, "neighbours": {"Cu": "2 Pd at 2.71 Å and 6 Te (4 at 2.77 and 2 at 2.79 Å) [CuTe₆ octahedron, angles 81 to 99°]", "Pd": "1 Cu at 2.71 Å and 6 Te at 2.72 to 2.79 Å [PdTe₆ octahedron, angles 81 to 99°]", "Te1": "3 Pd (2 at 2.72 and 1 at 2.77 Å) and 1 Cu at 2.79 Å", "Te2": "2 Cu at 2.77 Å and 3 Pd (1 at 2.78 and 2 at 2.79 Å)"}, "lowest_mixture_of_other_formulas": [{"formula": "PdTe2", "space_group": "P-3m1", "share_of_atoms": 0.857, "formation_energy_eV_per_atom": -0.334, "structure_is_from": "the Materials Project"}, {"formula": "Cu", "share_of_atoms": 0.143}], "energy_above_that_mixture_meV_per_atom": 49}, "notes_on_the_results": {"notes": ["Through its 6 Te, Cu shares faces with 2 Pd, edges with 2 Cu, and corners with 12 Pd. Through its 6 Te, Pd shares a face with 1 Cu, edges with 6 Pd, and corners with 6 Cu.", "No lower state came from starting with parallel or opposed spins."]}, "run_times": {"relaxation_and_ground_state": ["The learned potential PET-MAD, first guess at the structure, which DFT may not use (7 atoms): 16 s on 4 vCPUs (AMD EPYC).", "r²SCAN single point, 10 runs (7 atoms): from 12 s (240 k-points, light settings) to 37 s (225 k-points, spin-polarised, light settings) on 4 vCPUs (AMD EPYC), summing to 3.3 min.", "r²SCAN single point, 4 runs (14 atoms, spin-polarised, light settings): from 16 s (120 k-points) to 27 s (144 k-points) on 16 vCPUs (AMD EPYC), summing to 78 s.", "r²SCAN relaxation, 2 runs (7 atoms, 5 steps): 12 s (240 k-points) and 20 s (540 k-points) on 16 vCPUs (AMD EPYC).", "r²SCAN single point with band energies (7 atoms, 288 k-points, bands at 372 k-points): 19 s on 16 vCPUs (AMD EPYC).", "r²SCAN single point with density of states (7 atoms, 135 k-points, 1,080-point k-mesh for the density of states): 13 s on 16 vCPUs (AMD EPYC).", "r²SCAN+SOC single point with density of states (7 atoms, 135 k-points, 1,080-point k-mesh for the density of states): 34 s on 16 vCPUs (AMD EPYC).", "Together these used 61 vCPU-minutes."]}}